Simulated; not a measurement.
{"molecule": "WOCl4", "what": "How tetrachlorooxotungsten ionises, takes up an electron and breaks into ions, in the gas", "formula": "Cl4OW", "about": "Each species is calculated as one molecule in vacuum, in its lowest form found. Molecules are chosen to fill series, and some have never been made.", "series": ["The ions of MOCl4, in the gas", "The ions of W(O)X4, in the gas", "The ions of WOClₙ, in the gas", "Ions by the loss of O from MOCl4, in the gas", "Ions by the loss of O from W(O)X4, in the gas", "Ions by the loss of O from WOClₙ, in the gas", "Ions by the loss of Cl from MOCl4, in the gas", "Ions by the loss of X from W(O)X4, in the gas", "Ions by the loss of Cl from WOClₙ, in the gas"], "method": {"program": "PySCF 2.15.1, with density fitting. Our own code converges most of its orbitals, by direct minimisation, moves the atoms, and does some of its sums in a faster order.", "structures": "Relaxed in ωB97X-D3(BJ) and def2-TZVP (def2-SVP on C and H past 12 atoms), with core potentials beyond Kr, and with diffuse s and p functions for an anion. Differences of its forces gave the harmonic vibrations. Hirshfeld's charges and spins rest on spherical, spin-restricted Hartree–Fock atoms in their ground configurations, with fractional fillings.", "search": "A neutral's shapes, conformers and spins were searched with the learned potential OrbMol-v2, and then with DFT. Each ion was relaxed in its likely spins, first in def2-SVP, from the neutral's structure, from forms that the potential proposed and, with up to 8 atoms, from stretched and bent ones. It's the lowest form that any start reached, even if its bonds changed. Other isomers weren't searched for, and may lie lower.", "energies": "Differences of single points on those structures, with all electrons and scalar relativity (X2C), in x2c-TZVPPall with diffuse s, p and d functions (on H, x2c-TZVPall with a diffuse s). Each electronic state is the lowest found in ωB97X-D3(BJ), and the other methods start from it. Open shells are unrestricted, and so is a singlet where that was found to lower it. The main method is ωB97M-V, whose VV10 term is added after convergence, and B2GP-PLYP is a double hybrid. Each species has the spin that is lowest in ωB97M-V, unless all three other functionals put another lower. PBE0, and r²SCAN more so, tend to spread a hole or an extra electron too widely, which makes such ions too stable. An anion counts only if it holds its electron, in ωB97M-V and at its own structure, since the energy of one that doesn't depends on the basis.", "CCSD(T)": "On BHandHLYP's determinant of the same state, in x2c-QZVPPall with diffuse s to f functions (on H, x2c-TZVPPall with diffuse s and p). The empty orbitals are cut to the natural ones with fillings over about 10⁻⁴, and MP2 adds the rest. The valence is correlated, with the outer core of groups 1 to 12 and the filled d shell of groups 13 and 14. It isn't extrapolated to a complete basis.", "shared_terms": "Every method's value includes the same spin–orbit shift, from two-component X2C with Boettger's screening, in a split-valence basis, with 30% exact and 70% non-collinear Slater exchange, whose spin part is scaled where a transition metal's spin would otherwise change. In tests that scaling itself lowered a state by up to 0.14 eV (2% of an ionisation energy), and which states had it isn't recorded. The shift can also miss much of a degenerate level's lowering, which matters most in small radicals of heavy metals. Adiabatic values and thresholds are for 0 K, with the same unscaled zero-point energies. Vertical ones have none. An affinity is positive where the anion lies below the neutral.", "neutrals_whose_search_was_refined_in_PBE0-D3(BJ)_in_dft": ["WOCl4", "WCl4", "WOCl3"]}, "checks_against_measurements": ["On 24 measured vertical ionisation energies of transition metals' compounds (d⁰ and d¹⁰ halides and oxides, metallocenes and two carbonyls), ωB97M-V is off by a mean of 0.22 eV (2.3%), which passes the limit of 5% that was set beforehand, as do its trends. It had no case like this one, so this counts as unchecked.", "On 23 measured adiabatic ionisation energies of transition metals' compounds (small oxides, carbonyls, Cp compounds and three monofluorides), ωB97M-V is off by a mean of 0.22 eV (2.9%), which passes the limit of 5% that was set beforehand, as do its trends. It had no case like this one, so this counts as unchecked.", "On 36 measured adiabatic electron affinities of transition metals' compounds (mostly oxides and carbonyls, with only two halides), ωB97M-V is off by a mean of 0.20 eV (9.8%), which passes the limit of 12% that was set beforehand, as do its trends. It had no case like this one, so this counts as unchecked.", "On 14 measured vertical detachment energies (two thirds of them of metal halides' closed-shell anions), ωB97M-V is off by a mean of 0.13 eV (2.7%), but that is too few to judge. It gave no value for 1 more. Its mean signed error is -2.0%, and its largest is 0.22 eV. Its differences between related molecules are 17% off, and 5 of the 5 that are clearly not zero have the right sign. The other methods' mean errors are PBE0-D3(BJ) 11.1% on 14, r²SCAN-D4 15.0% on 14, B2GP-PLYP-D3(BJ) 5.4% on 14, CCSD(T) 1.2% on 14.", "On 16 measured thresholds of dissociative ionisation (of halomethanes, three hydrides and three carbonyls), ωB97M-V is off by a mean of 0.25 eV (2.1%), which passes the limit of 3% that was set beforehand, as do its trends. It had no case like this one, so this counts as unchecked.", "Vertical affinities and the other thresholds have no check of their own."], "check_of_the_search": "120 of these molecules, of up to 25 atoms, were drawn at random and calculated again from other starts, with twice the search. Of 63 main-group ones, 59 kept their ionisation energies and adiabatic affinity within 0.05 eV (about 0.5% of an ionisation energy), and in 1 a value changed by over 0.2 eV or only one search found the ion. Of 57 with a transition metal, 54 kept their ionisation energies and adiabatic affinity within 0.05 eV (about 0.5% of an ionisation energy), and in none a value changed by over 0.2 eV or only one search found the ion.", "check_in_a_second_code": "Psi4 1.11 repeated ωB97M-V's single points for 56 small molecules drawn at random, from its own first guess and with no search for the electronic state. Of 99 adiabatic ionisation energies and affinities, 88 agree within 0.02 eV (about 0.2% of an ionisation energy, or 1% of an affinity), and 9 differ by over 0.1 eV. In 8 of those Psi4's total energies are the higher, as they would be if it stopped in a higher state. The median difference is 0.3 meV. ", "doubts": ["Some of these results are doubtful; see the notes after them."], "ionisation": {"vertical_ionisation_energy": {"eV": {"ωB97M-V": 11.24, "PBE0-D3(BJ)": 10.79, "r²SCAN-D4": 10.51, "B2GP-PLYP-D3(BJ)": 10.86, "CCSD(T)": 11.04}, "agreement": "They agree on its sign, and span 0.73 eV (6% of ωB97M-V's).", "of_which_eV": {"spin–orbit": 0.0}}, "adiabatic_ionisation_energy": {"eV": {"ωB97M-V": 10.39, "PBE0-D3(BJ)": 10.24, "r²SCAN-D4": 10.21, "B2GP-PLYP-D3(BJ)": 10.31, "CCSD(T)": 10.4}, "agreement": "They agree on its sign, and span 0.19 eV (2% of ωB97M-V's).", "of_which_eV": {"zero-point": 0.0, "spin–orbit": -0.01}}, "the_ion's_relaxation_from_the_neutral's_structure_in_ωB97M-V_eV": -0.85, "the_orbital_that_is_emptied_in_ωB97M-V": {"percent_on": {"Cl 3p": 100}, "rms_radius_Å": 2.5, "without_that_electron_it_is_a": "doublet"}}, "attachment": {"vertical_electron_affinity": {"eV": {"ωB97M-V": 3.61, "PBE0-D3(BJ)": 3.37, "r²SCAN-D4": 3.14, "B2GP-PLYP-D3(BJ)": 3.27, "CCSD(T)": 3.46}, "agreement": "They agree on its sign, and span 0.47 eV (13% of ωB97M-V's).", "of_which_eV": {"spin–orbit": 0.02}}, "adiabatic_electron_affinity": {"eV": {"ωB97M-V": 3.85, "PBE0-D3(BJ)": 3.57, "r²SCAN-D4": 3.36, "B2GP-PLYP-D3(BJ)": 3.51, "CCSD(T)": 3.71}, "agreement": "They agree on its sign, and span 0.49 eV (13% of ωB97M-V's).", "of_which_eV": {"zero-point": 0.02, "spin–orbit": 0.0}}, "anion's_vertical_detachment_energy": {"eV": {"ωB97M-V": 4.07, "PBE0-D3(BJ)": 3.8, "r²SCAN-D4": 3.54, "B2GP-PLYP-D3(BJ)": 3.68, "CCSD(T)": 3.87}, "agreement": "They agree on its sign, and span 0.53 eV (13% of ωB97M-V's).", "of_which_eV": {"spin–orbit": 0.02}}, "the_ion's_relaxation_from_the_neutral's_structure_in_ωB97M-V_eV": -0.23, "the_extra_electron's_orbital_in_the_relaxed_anion_in_ωB97M-V": {"percent_on": {"W 5d": 68, "Cl 3p": 29}, "rms_radius_Å": 1.7, "without_that_electron_it_is_a": "singlet"}}, "breaking": {"a_threshold_is": "The least energy that an electron has to bring, for two parts at rest in their lowest forms. An ion can appear later than that, since no barrier or rate of breaking is calculated, and attachment happens only at the molecule's resonances, which aren't calculated either. A negative threshold means that the step gives out energy. To break a bond into neutrals or an ion pair, an electron usually has to excite the molecule first, which can take several eV more than the energy given. Only the breaks that are listed were calculated, and another, such as one within a ligand or the loss of H2 or HX, may need less.", "breaks": [{"parts": [{"species": "WCl4", "name": "tungsten tetrachloride", "spins": {"WCl4": "triplet", "WCl4⁺": "doublet", "WCl4⁻": "quartet"}, "in_ωB97M-V_eV": {"adiabatic ionisation energy": 8.25, "adiabatic electron affinity": 2.3}}, {"species": "O", "name": "oxygen atom", "spins": {"O": "triplet", "O⁺": "quartet", "O⁻": "doublet"}, "in_ωB97M-V_eV": {"adiabatic ionisation energy": 13.79, "adiabatic electron affinity": 1.47}}], "thresholds": [{"bond dissociation energy at 0 K": "WOCl4 → WCl4 + O", "eV": {"ωB97M-V": 5.82, "PBE0-D3(BJ)": 5.93, "r²SCAN-D4": 6.37, "B2GP-PLYP-D3(BJ)": 6.39, "CCSD(T)": 6.19}, "agreement": "They agree on its sign, and span 0.57 eV (10% of ωB97M-V's).", "of_which_eV": {"zero-point": -0.11, "spin–orbit": -0.01}}, {"dissociative ionisation": "e⁻ + WOCl4 → WCl4⁺ + O + 2 e⁻", "eV": {"ωB97M-V": 14.07, "PBE0-D3(BJ)": 14.02, "r²SCAN-D4": 14.33, "B2GP-PLYP-D3(BJ)": 14.37, "CCSD(T)": 14.32}, "agreement": "They agree on its sign, and span 0.35 eV (2% of ωB97M-V's).", "of_which_eV": {"zero-point": -0.09, "spin–orbit": 0.0}, "dissociation_energy_of_WOCl4⁺_into_these_in_ωB97M-V_eV": 3.68}, {"dissociative ionisation": "e⁻ + WOCl4 → WCl4 + O⁺ + 2 e⁻", "eV": {"ωB97M-V": 19.6, "PBE0-D3(BJ)": 19.76, "r²SCAN-D4": 20.05, "B2GP-PLYP-D3(BJ)": 20.04, "CCSD(T)": 19.7}, "agreement": "They agree on its sign, and span 0.45 eV (2% of ωB97M-V's).", "of_which_eV": {"zero-point": -0.11, "spin–orbit": -0.01}, "dissociation_energy_of_WOCl4⁺_into_these_in_ωB97M-V_eV": 9.21}, {"dissociative attachment": "e⁻ + WOCl4 → WCl4⁻ + O", "eV": {"ωB97M-V": 3.52, "PBE0-D3(BJ)": 3.81, "r²SCAN-D4": 4.4, "B2GP-PLYP-D3(BJ)": 4.3, "CCSD(T)": 3.93}, "agreement": "They agree on its sign, and span 0.88 eV (25% of ωB97M-V's).", "of_which_eV": {"zero-point": -0.14, "spin–orbit": -0.01}, "dissociation_energy_of_WOCl4⁻_into_these_in_ωB97M-V_eV": 7.37}, {"dissociative attachment": "e⁻ + WOCl4 → WCl4 + O⁻", "eV": {"ωB97M-V": 4.35, "PBE0-D3(BJ)": 4.56, "r²SCAN-D4": 4.88, "B2GP-PLYP-D3(BJ)": 5.02, "CCSD(T)": 4.8}, "agreement": "They agree on its sign, and span 0.67 eV (15% of ωB97M-V's).", "of_which_eV": {"zero-point": -0.11, "spin–orbit": -0.01}, "dissociation_energy_of_WOCl4⁻_into_these_in_ωB97M-V_eV": 8.2}, {"ion pair": "e⁻ + WOCl4 → WCl4⁺ + O⁻ + e⁻", "eV": {"ωB97M-V": 12.6, "PBE0-D3(BJ)": 12.65, "r²SCAN-D4": 12.84, "B2GP-PLYP-D3(BJ)": 13.0, "CCSD(T)": 12.93}, "agreement": "They agree on its sign, and span 0.40 eV (3% of ωB97M-V's).", "of_which_eV": {"zero-point": -0.09, "spin–orbit": 0.0}}]}, {"parts": [{"species": "WOCl3", "name": "trichlorooxotungsten", "spins": {"WOCl3": "doublet", "WOCl3⁺": "singlet", "WOCl3⁻": "triplet"}, "in_ωB97M-V_eV": {"adiabatic ionisation energy": 8.17, "adiabatic electron affinity": 2.52}}, {"species": "Cl", "name": "chlorine atom", "spins": {"Cl": "doublet", "Cl⁺": "triplet", "Cl⁻": "singlet"}, "in_ωB97M-V_eV": {"adiabatic ionisation energy": 12.99, "adiabatic electron affinity": 3.59}}], "thresholds": [{"bond dissociation energy at 0 K": "WOCl4 → WOCl3 + Cl", "eV": {"ωB97M-V": 2.75, "PBE0-D3(BJ)": 2.94, "r²SCAN-D4": 3.15, "B2GP-PLYP-D3(BJ)": 3.03, "CCSD(T)": 2.87}, "agreement": "They agree on its sign, and span 0.40 eV (15% of ωB97M-V's).", "of_which_eV": {"zero-point": -0.06, "spin–orbit": -0.09}}, {"dissociative ionisation": "e⁻ + WOCl4 → WOCl3⁺ + Cl + 2 e⁻", "eV": {"ωB97M-V": 10.92, "PBE0-D3(BJ)": 10.93, "r²SCAN-D4": 10.96, "B2GP-PLYP-D3(BJ)": 10.87, "CCSD(T)": 10.87}, "agreement": "They agree on its sign, and span 0.09 eV (1% of ωB97M-V's).", "of_which_eV": {"zero-point": -0.03, "spin–orbit": -0.06}, "dissociation_energy_of_WOCl4⁺_into_these_in_ωB97M-V_eV": 0.53}, {"dissociative ionisation": "e⁻ + WOCl4 → WOCl3 + Cl⁺ + 2 e⁻", "eV": {"ωB97M-V": 15.74, "PBE0-D3(BJ)": 15.91, "r²SCAN-D4": 16.18, "B2GP-PLYP-D3(BJ)": 15.92, "CCSD(T)": 15.77}, "agreement": "They agree on its sign, and span 0.44 eV (3% of ωB97M-V's).", "of_which_eV": {"zero-point": -0.06, "spin–orbit": -0.07}, "dissociation_energy_of_WOCl4⁺_into_these_in_ωB97M-V_eV": 5.35}, {"dissociative attachment": "e⁻ + WOCl4 → WOCl3⁻ + Cl", "eV": {"ωB97M-V": 0.23, "PBE0-D3(BJ)": 0.58, "r²SCAN-D4": 0.93, "B2GP-PLYP-D3(BJ)": 0.76, "CCSD(T)": 0.45}, "agreement": "They agree on its sign, and span 0.70 eV (304% of ωB97M-V's).", "of_which_eV": {"zero-point": -0.08, "spin–orbit": -0.07}, "dissociation_energy_of_WOCl4⁻_into_these_in_ωB97M-V_eV": 4.08}, {"dissociative attachment": "e⁻ + WOCl4 → WOCl3 + Cl⁻", "eV": {"ωB97M-V": -0.83, "PBE0-D3(BJ)": -0.58, "r²SCAN-D4": -0.42, "B2GP-PLYP-D3(BJ)": -0.48, "CCSD(T)": -0.65}, "agreement": "They agree on its sign, and span 0.41 eV (49% of ωB97M-V's).", "of_which_eV": {"zero-point": -0.06, "spin–orbit": -0.05}, "dissociation_energy_of_WOCl4⁻_into_these_in_ωB97M-V_eV": 3.02}, {"ion pair": "e⁻ + WOCl4 → WOCl3⁺ + Cl⁻ + e⁻", "eV": {"ωB97M-V": 7.33, "PBE0-D3(BJ)": 7.41, "r²SCAN-D4": 7.39, "B2GP-PLYP-D3(BJ)": 7.36, "CCSD(T)": 7.35}, "agreement": "They agree on its sign, and span 0.08 eV (1% of ωB97M-V's).", "of_which_eV": {"zero-point": -0.03, "spin–orbit": -0.02}}]}], "notes": ["In ωB97M-V the lowest dissociative ionisation here is e⁻ + WOCl4 → WOCl3⁺ + Cl + 2 e⁻, at 10.92 eV. It's the lowest in the other methods too.", "In ωB97M-V the lowest dissociative attachment here is e⁻ + WOCl4 → WOCl3 + Cl⁻, at -0.83 eV. It's the lowest in the other methods too."]}, "structures": [{"species": "WOCl4", "spin": "singlet", "in_ωB97X-D3(BJ)": {"parts": [{"part": "W", "count": 1, "Hirshfeld_charge_e": 0.69}, {"part": "O", "count": 1, "distances_Å": {"W–O": 1.66}, "Hirshfeld_charge_e": -0.22}, {"part": "Cl", "count": 4, "distances_Å": {"W–Cl": 2.281}, "Hirshfeld_charge_e": -0.12}], "angles_degrees": {"Cl–W–Cl": [87, 152], "Cl–W–O": [104]}, "zero_point_energy_eV": 0.246, "harmonic_wavenumbers_cm⁻¹": "46 152 153 162 228 266 268 336 405 405 426 1118", "atoms_Å": "W 0.000 0.000 0.000; O -0.675 -0.719 1.335; Cl -1.788 0.537 -1.310; Cl 0.368 -1.733 -1.437; Cl 2.242 -0.048 0.415; Cl 0.084 2.212 0.550"}}, {"species": "WOCl4⁺", "spin": "doublet", "⟨S²⟩_in_ωB97M-V": 0.76, "starts_relaxed": {"by the learned potential": 22, "by DFT": 9}, "in_ωB97X-D3(BJ)": {"parts": [{"part": "W", "count": 1, "Hirshfeld_charge_e": 0.74, "Hirshfeld_spin": 0.01}, {"part": "O", "count": 1, "distances_Å": {"W–O": 1.649}, "Hirshfeld_charge_e": -0.15, "Hirshfeld_spin": 0.0}, {"part": "Cl", "count": 2, "distances_Å": {"W–Cl": 2.378}, "Hirshfeld_charge_e": 0.14, "Hirshfeld_spin": 0.5}, {"part": "Cl", "count": 2, "distances_Å": {"W–Cl": 2.198}, "Hirshfeld_charge_e": 0.07, "Hirshfeld_spin": 0.0}], "angles_degrees": {"Cl–W–Cl": [64, 89, 102, 144], "Cl–W–O": [104, 105]}, "zero_point_energy_eV": 0.25, "harmonic_wavenumbers_cm⁻¹": "56 120 145 156 245 267 273 283 400 463 472 1146", "atoms_Å": "W 0.000 0.000 0.000; O -0.730 -0.722 1.291; Cl -1.673 0.023 -1.689; Cl 0.132 -1.716 -1.640; Cl 2.159 -0.208 0.359; Cl -0.301 2.158 0.292"}}, {"species": "WOCl4⁻", "spin": "doublet", "⟨S²⟩_in_ωB97M-V": 0.75, "starts_relaxed": {"by the learned potential": 22, "by DFT": 9}, "in_ωB97X-D3(BJ)": {"parts": [{"part": "W", "count": 1, "Hirshfeld_charge_e": 0.49, "Hirshfeld_spin": 0.81}, {"part": "O", "count": 1, "distances_Å": {"W–O": 1.672}, "Hirshfeld_charge_e": -0.31, "Hirshfeld_spin": -0.03}, {"part": "Cl", "count": 4, "distances_Å": {"W–Cl": 2.355}, "Hirshfeld_charge_e": -0.29, "Hirshfeld_spin": 0.06}], "angles_degrees": {"Cl–W–Cl": [86, 149], "Cl–W–O": [106]}, "zero_point_energy_eV": 0.226, "harmonic_wavenumbers_cm⁻¹": "42 144 155 156 184 241 242 308 357 357 368 1083", "atoms_Å": "W 0.000 0.000 0.000; O -0.162 -1.252 1.096; Cl -2.172 0.434 -0.799; Cl 0.379 -1.025 -2.086; Cl 2.296 0.522 -0.040; Cl -0.251 1.978 1.253"}}], "notes_on_the_results": {"doubts": ["ωB97M-V is 0.45 eV from CCSD(T) for e⁻ + WOCl4 → WCl4 + O⁻ (and over 0.35 eV for 2 more thresholds), so the main value is unsure.", "CCSD(T) is unsure, since its triples move it by 0.95 eV for e⁻ + WOCl4 → WCl4⁻ + O (and over 0.6 eV for 3 more thresholds)."]}, "run_times": ["ωB97X-D3(BJ) relaxations of a neutral species, with its vibrations, and its single points in four functionals and with spin–orbit coupling, and its ions at that structure, its Hartree–Fock orbitals and its dipole in small fields, in PySCF, 3 runs (5 to 6 atoms): 1,084 to 1,212 s each on 8 vCPUs (AMD EPYC).", "CCSD(T) in a quadruple-zeta basis, in PySCF, 6 runs (6 atoms): 535 to 3,679 s each on 32 vCPUs (AMD EPYC, Intel Xeon).", "search over the ions' shapes, conformers and spins, with the learned potential OrbMol-v2, 3 runs (5 to 6 atoms): 22 to 39 s each on 4 vCPUs (AMD EPYC).", "ωB97X-D3(BJ) relaxations of a cation, with its vibrations, and its single points in four functionals and with spin–orbit coupling, in PySCF, 3 runs (5 to 6 atoms): 540 to 1,241 s each on 8 vCPUs (AMD EPYC).", "ωB97X-D3(BJ) relaxations of an anion, with its vibrations, and its single points in four functionals and with spin–orbit coupling, in PySCF, 3 runs (5 to 6 atoms): 1,114 to 1,627 s each on 8 vCPUs (AMD EPYC).", "CCSD(T) in a quadruple-zeta basis, in PySCF, 12 runs (5 atoms): 276 to 6,142 s each on 16 vCPUs (AMD EPYC, Intel Xeon).", "ωB97X-D3(BJ) relaxations of a neutral species, with its vibrations, and its single points in four functionals and with spin–orbit coupling, and its ions at that structure, its Hartree–Fock orbitals and its dipole in small fields, in PySCF, 2 runs (1 atoms): 20 to 36 s each on 4 vCPUs (AMD EPYC).", "CCSD(T) in a quadruple-zeta basis, in PySCF, 6 runs (1 atoms): 5 to 10 s each on 4 vCPUs (AMD EPYC).", "ωB97X-D3(BJ) relaxations of a cation, with its vibrations, and its single points in four functionals and with spin–orbit coupling, in PySCF, 2 runs (1 atoms): 7 to 14 s each on 4 vCPUs (AMD EPYC).", "ωB97X-D3(BJ) relaxations of an anion, with its vibrations, and its single points in four functionals and with spin–orbit coupling, in PySCF, 2 runs (1 atoms): 10 to 13 s each on 4 vCPUs (AMD EPYC)."]}